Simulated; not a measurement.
{"material": "amorphous Si₆₁Sr₂₁Al₁₈ oxynitride with 50% N", "family": "silicate glasses and oxynitrides", "design": {"base": "Si", "second": "Sr", "second_percent": 21, "third": "Al", "third_percent": 18, "fourth": null, "fourth_percent": 0, "nitrogen": 50}, "nominal_atomic_percent": {"Al": 7.63, "N": 28.81, "O": 28.81, "Si": 25.85, "Sr": 8.9}, "method": "One cell of this glass, which learned potentials quenched from the melt and DFT then relaxed. One cell's values scatter about the glass's. Springs kept the hot anions from pairing. So fast a quench leaves more disorder than a real glass has, and the composition may really crystallise or unmix. VASP then calculated the cells in r²SCAN+rVV10 at one k-point, without spin. A cell counts as relaxed if no force is over 0.15 eV/Å. A learned potential proposes how the ions follow a strain or a field, and directions in which it slides are pinned. That can leave one cell's modulus a fifth too high. The moduli are Voigt's averages, an upper bound. Neighbours are counted within 1.32 times the cation's usual distance to its three nearest anions, and their means are over the cations. The mean bond length averages each kind of bond's median. The formation energy is from the elements' crystals and molecules, whose runs had their own cutoff and k-meshes, with no correction. The electrons' responses are plain r²SCAN's. The spectrum is of independent electrons on a finer mesh, with the empty bands raised by HSE06's shift. Tauc's line is fitted where α is 30,000 to 200,000 per cm, and no gap is given where it ends well below the cells' lowest transitions. The index is at 633 nm, from ε∞ in a finite field, with that spectrum's dispersion.", "check_against_measurements": {"summary": "Against measurements on dense films and bulk glasses of oxides and oxynitrides, this method's mean error, and its root-mean-square error in a change, were: density 1% low and 5% (45 cases); Young's modulus 18% low and 21% (29 cases); index 1% high and 3% (34 cases); dielectric constant κ 3% low and 37% (76 cases); Tauc gap 13% low and 23% (31 cases, and 1 with no value). Over amorphous materials of all sorts, they were 1% high and 2% for 50 bond lengths, and 1% high and 13% for 53 coordination numbers. No formation energy or thermal conductivity was compared.", "properties": {"density": {"bar": "met", "least_change_taken_as_resolved": "12%"}, "Young's modulus": {"bar": "missed, with an error in a change of 21% (23% among films), against a bar of 11% and 64% for predicting no change", "least_change_taken_as_resolved": "26%"}, "refractive index": {"bar": "missed, with an error in a change of 4.1% among films, against a bar of 3.5% and 19% for predicting no change", "least_change_taken_as_resolved": "7%"}, "dielectric constant κ": {"bar": "missed, with an error in a change of 37% (45% among films), against a bar of 15% and 90% for predicting no change", "least_change_taken_as_resolved": "45%"}, "Tauc gap": {"bar": "missed, with an error in a change of 23%, against a bar of 9% and 39% for predicting no change", "least_change_taken_as_resolved": "26%"}, "mean bond length": {"bar": "missed, with an error in a change of 2.7% among films, against a bar of 2% and 22% for predicting no change", "least_change_taken_as_resolved": "4%"}, "mean coordination number": {"bar": "missed, with an error in a change of 13% (15% among films), against a bar of 10% and 69% for predicting no change", "least_change_taken_as_resolved": "17%"}}}, "atoms_in_the_cell": {"Al": 8, "N": 28, "O": 28, "Si": 25, "Sr": 8}, "density_g_per_cm3": 3.167, "youngs_modulus_gpa": 117.732, "mean_coordination": 4.732, "mean_bond_length_angstrom": 2.051, "formation_energy_ev_per_atom": -2.103, "static_dielectric_constant": 9.841, "refractive_index": 1.795, "tauc_gap_ev": 4.803, "bulk_modulus_gpa": 77.02, "shear_modulus_gpa": 47.273, "electronic_dielectric_constant": 3.141, "hse06_gap_between_levels_at_gamma_ev": 3.606, "failures": [], "structure_from_the_learned_potential": {"cubic_cell_side_angstrom": 10.887, "positions_angstrom": {"Al": [[0.685, 4.583, 9.76], [0.125, 10.569, 10.607], [3.1, 0.175, 4.209], [10.075, 7.585, 9.997], [0.724, 9.412, 1.896], [1.691, 3.409, 6.935], [4.763, 2.063, 3.232], [8.414, 5.349, 9.545]], "N": [[1.71, 1.604, 7.313], [1.727, 4.366, 0.356], [0.287, 0.191, 1.548], [0.361, 8.702, 0.26], [3.077, 2.058, 4.285], [1.725, 0.211, 9.825], [2.566, 6.944, 0.87], [5.409, 10.14, 0.243], [8.627, 2.205, 5.847], [1.768, 9.734, 7.403], [10.203, 0.076, 6.83], [4.072, 5.514, 5.401], [5.526, 7.754, 9.705], [2.945, 8.741, 9.91], [2.725, 6.7, 7.375], [6.644, 6.204, 4.434], [9.672, 8.984, 8.776], [4.02, 5.121, 9.794], [9.636, 0.751, 9.745], [3.346, 3.887, 7.407], [6.469, 1.744, 3.972], [9.709, 2.51, 1.03], [5.629, 2.93, 8.621], [5.488, 5.627, 7.679], [4.886, 4.161, 3.547], [6.308, 3.737, 5.92], [0.835, 6.663, 9.543], [4.063, 0.377, 2.568]], "O": [[2.087, 4.377, 3.397], [9.087, 6.488, 0.042], [0.862, 3.536, 5.423], [0.11, 7.194, 6.872], [6.621, 10.16, 2.731], [7.938, 4.323, 8.071], [6.737, 5.495, 10.118], [5.274, 2.751, 1.447], [4.168, 10.123, 5.257], [4.277, 10.303, 8.664], [1.438, 10.794, 4.979], [9.209, 6.522, 8.445], [0.633, 2.631, 9.601], [8.221, 4.008, 4.017], [8.515, 8.016, 6.3], [0.756, 4.728, 7.891], [9.742, 4.074, 9.9], [4.594, 8.522, 2.226], [2.03, 8.812, 2.811], [4.364, 5.301, 1.383], [6.944, 5.002, 1.968], [0.433, 2.355, 3.121], [8.904, 0.793, 2.959], [7.879, 10.573, 5.05], [7.914, 0.129, 7.67], [9.029, 6.319, 2.989], [3.188, 2.365, 9.587], [3.2, 6.685, 3.43]], "Si": [[4.093, 3.602, 8.919], [3.159, 7.746, 2.229], [7.753, 5.495, 3.405], [9.397, 10.616, 8.347], [9.515, 7.812, 7.47], [10.217, 1.432, 2.208], [1.202, 6.433, 7.871], [9.978, 2.399, 10.298], [1.749, 7.777, 10.534], [3.831, 5.506, 7.069], [7.41, 2.833, 4.928], [5.101, 10.114, 1.893], [3.447, 5.141, 3.875], [6.402, 4.096, 7.628], [4.668, 9.154, 9.933], [1.636, 2.92, 4.119], [1.032, 0.109, 6.577], [7.455, 0.395, 3.612], [2.594, 9.96, 8.795], [5.424, 6.135, 9.345], [5.629, 4.984, 4.955], [1.811, 1.642, 8.991], [3.074, 5.35, 0.332], [8.684, 0.61, 6.216], [5.482, 4.288, 1.943]], "Sr": [[2.421, 8.328, 5.536], [6.416, 8.501, 5.478], [10.496, 4.839, 1.827], [9.507, 4.676, 6.252], [6.962, 7.418, 0.884], [6.563, 1.39, 10.368], [4.552, 1.279, 6.733], [2.483, 1.853, 1.071]]}}, "structure_relaxed_by_dft": {"cubic_cell_side_angstrom": 10.884, "positions_angstrom": {"Al": [[0.67, 4.585, 9.746], [0.127, 10.572, 10.61], [3.106, 0.175, 4.206], [10.068, 7.588, 9.986], [0.722, 9.421, 1.901], [1.689, 3.414, 6.926], [4.77, 2.062, 3.225], [8.417, 5.348, 9.541]], "N": [[1.709, 1.606, 7.312], [1.713, 4.361, 0.343], [0.282, 0.201, 1.55], [0.354, 8.706, 0.259], [3.077, 2.061, 4.252], [1.725, 0.208, 9.83], [2.543, 6.93, 0.888], [5.418, 10.134, 0.25], [8.639, 2.208, 5.826], [1.772, 9.736, 7.407], [10.2, 0.076, 6.833], [4.07, 5.492, 5.393], [5.535, 7.754, 9.711], [2.947, 8.728, 9.912], [2.73, 6.704, 7.37], [6.646, 6.205, 4.437], [9.643, 8.972, 8.764], [4.036, 5.115, 9.819], [9.629, 0.74, 9.754], [3.336, 3.895, 7.426], [6.483, 1.75, 3.949], [9.708, 2.518, 1.033], [5.618, 2.925, 8.617], [5.483, 5.621, 7.681], [4.899, 4.14, 3.545], [6.324, 3.734, 5.919], [0.835, 6.66, 9.541], [4.072, 0.369, 2.577]], "O": [[2.086, 4.387, 3.388], [9.09, 6.483, 0.031], [0.861, 3.543, 5.415], [0.116, 7.202, 6.865], [6.632, 10.147, 2.728], [7.934, 4.318, 8.078], [6.745, 5.495, 10.121], [5.258, 2.743, 1.428], [4.169, 10.123, 5.263], [4.279, 10.307, 8.676], [1.447, 10.797, 4.98], [9.21, 6.508, 8.424], [0.626, 2.624, 9.596], [8.233, 4.027, 4.009], [8.519, 8.006, 6.271], [0.751, 4.736, 7.879], [9.731, 4.069, 9.896], [4.605, 8.504, 2.216], [2.035, 8.818, 2.809], [4.324, 5.288, 1.425], [6.932, 5.014, 1.965], [0.419, 2.371, 3.124], [8.911, 0.777, 2.965], [7.876, 10.57, 5.056], [7.908, 0.144, 7.674], [9.016, 6.346, 2.96], [3.187, 2.357, 9.589], [3.197, 6.692, 3.449]], "Si": [[4.089, 3.602, 8.934], [3.161, 7.739, 2.234], [7.749, 5.51, 3.398], [9.392, 10.607, 8.35], [9.508, 7.809, 7.457], [10.208, 1.44, 2.209], [1.205, 6.438, 7.866], [9.972, 2.395, 10.295], [1.743, 7.773, 10.542], [3.832, 5.508, 7.056], [7.421, 2.838, 4.911], [5.109, 10.104, 1.902], [3.465, 5.135, 3.854], [6.399, 4.089, 7.628], [4.672, 9.151, 9.94], [1.637, 2.928, 4.109], [1.033, 0.112, 6.582], [7.457, 0.393, 3.612], [2.596, 9.952, 8.803], [5.428, 6.136, 9.35], [5.636, 4.979, 4.956], [1.81, 1.635, 8.991], [3.061, 5.34, 0.341], [8.686, 0.618, 6.216], [5.476, 4.279, 1.937]], "Sr": [[2.394, 8.328, 5.524], [6.396, 8.493, 5.488], [10.499, 4.84, 1.834], [9.487, 4.692, 6.261], [6.989, 7.417, 0.9], [6.561, 1.352, 10.319], [4.554, 1.281, 6.74], [2.474, 1.836, 1.077]]}}, "run_times": ["melt and quench on the learned potential PET-MAD-S 1.6 (with VASP's single points, to correct its pressure), 6 runs (97 to 104 atoms): 7,585 to 8,582 s each on 4 vCPUs (AMD EPYC).", "r²SCAN+rVV10 relaxation in VASP, 6 runs (97 to 104 atoms): 243 to 421 s each on 16 vCPUs (AMD EPYC, Intel Xeon).", "r²SCAN response to a field in VASP, 4 runs (97 to 104 atoms): 1,049 to 1,570 s each on 16 vCPUs (AMD EPYC, Intel Xeon).", "r²SCAN+rVV10 force constants in VASP, 4 runs (97 to 104 atoms): 367 to 631 s each on 16 vCPUs (AMD EPYC, Intel Xeon).", "r²SCAN+rVV10 elastic constants in VASP, 6 runs (97 to 104 atoms): 564 to 1,156 s each on 16 vCPUs (AMD EPYC, Intel Xeon).", "HSE06 levels in VASP, 4 runs (97 to 104 atoms): 168 to 222 s each on 16 vCPUs (AMD EPYC).", "r²SCAN optical spectrum in VASP, 4 runs (97 to 104 atoms): 335 to 872 s each on 16 vCPUs (AMD EPYC, Intel Xeon)."]}